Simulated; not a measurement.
{"material": "amorphous PrScO₃ on GaN", "family": "amorphous insulators on GaN and silicon carbide", "design": {"channel": "GaN", "host": "Sc", "guest": "Pr", "share": 0.5, "nitrogen": 0}, "what": "one cell of amorphous PrScO₃", "formula": "Pr20Sc20O60", "method": "Quenched from the melt with the learned potential PET-MAD, which also gave the vibrations, and relaxed with its cell in r²SCAN (our DFT code). The gap with vibrations is from one snapshot, so its difference from the gap at rest is noisy. A gap is at Γ. It passes over one filled level for every 20 anions, and up to as many empty ones that are spread over fewer than ten atoms. The optical permittivity is from r²SCAN in VASP.", "check_against_measurements": {"summary": "Barriers for holes were compared with 18 photoemission values from three groups, mostly of simple oxides on GaN. A change of insulator within one group's values was 0.63 eV off, against 1.03 eV for predicting no change, but among the metal oxides alone it was hardly better than predicting no change. Barriers for electrons failed the same check (1.6 eV off, no better than no change), and oxynitrides, the interface's own dipole and the other properties are unchecked.", "properties": {"barrier for holes": {"bar": "missed, with an error in a change of 0.63 eV, where 0.5 was allowed and predicting no change gives 1.03", "least_change_taken_as_resolved": "0.65 eV"}}, "failed": {"barrier for electrons": "an error in a change of 1.63 eV, against a bar of 0.50 and 1.60 for predicting no change"}}, "known_limit": "Against 12 measured cases on GaN and SiC, ten of this method's conduction edges were within about 0.8 eV, as often high as low. MgO's was about 3 eV too low, and that of an oxide of Al and Ti 1.5 eV too high. So a change in the barrier for electrons between insulators was no better than predicting none. Where our DFT code holds a lanthanide's 4f shell in the core, it uses pslibrary's PAW files with an added f projector. That projector was set by agreement with VASP, so a repeat in VASP isn't wholly independent.", "caveats": ["The learned potential treated Pr as La. DFT has Pr with its 4f shell in the core, so the edges leave out any 4f levels.", "By our own rule, a cell is partly crystallised if its cations' strongest Bragg peak is over half a perfect crystal's. Glassy ones have 0.15 to 0.4 of it, and some lie between.", "The hybrid's gaps of these glasses can miss those of real films by about 2 eV either way. Silica's is 9.9 eV against a measured 8.9 (Afanas'ev and Stesmans, 2000), and MgO's barriers on GaN are 2.3 eV for holes and 0.1 for electrons, against a measured 1.2 and 2.8 (Supardan and colleagues, 2019)."], "quench_ps": 13.8, "partly_crystallised": false, "density_g_cm3": 5.216, "optical_permittivity_zz": 4.105, "gap_ev": {"r2scan": 4.204, "hse06": 5.2, "dielectric_dependent_pbe0": 5.882, "dielectric_dependent_pbe0_with_vibrations": 5.642}, "cations": {"Pr": {"anions_around": 6.6, "median_bond_angstrom": 2.451}, "Sc": {"anions_around": 5.4, "median_bond_angstrom": 2.082}}, "largest_force_left_ev_angstrom": 0.034, "structure_from_learned_potential": {"lattice_angstrom": [[11.462, 0.0, 0.0], [0.0, 11.462, 0.0], [0.0, 0.0, 11.462]], "sites_fractional": [["Sc", 0.0688, 0.3374, 0.5585], ["Sc", 0.6296, 0.63, 0.9733], ["O", 0.0113, 0.2182, 0.4144], ["Pr", 0.5555, 0.9857, 0.8799], ["Pr", 0.715, 0.2698, 0.1111], ["O", 0.5914, 0.1897, 0.9708], ["Sc", 0.1002, 0.8803, 0.6932], ["Pr", 0.3676, 0.6548, 0.1112], ["O", 0.7743, 0.171, 0.2765], ["O", 0.6464, 0.4821, 0.0716], ["Sc", 0.5352, 0.7485, 0.4292], ["O", 0.2161, 0.8418, 0.1705], ["Sc", 0.897, 0.9846, 0.0249], ["Pr", 0.1421, 0.2101, 0.2531], ["O", 0.009, 0.8588, 0.9965], ["O", 0.7151, 0.9872, 0.6935], ["O", 0.8637, 0.3543, 0.9747], ["Sc", 0.1003, 0.5033, 0.3134], ["O", 0.7523, 0.2412, 0.7599], ["O", 0.5869, 0.9945, 0.2233], ["Pr", 0.865, 0.5279, 0.0902], ["Pr", 0.4037, 0.2311, 0.0694], ["Sc", 0.6642, 0.8684, 0.1211], ["O", 0.986, 0.1981, 0.6401], ["O", 0.9583, 0.1219, 0.1185], ["O", 0.7864, 0.5982, 0.8925], ["O", 0.7679, 0.4693, 0.5658], ["O", 0.5139, 0.1355, 0.7361], ["Pr", 0.4308, 0.7184, 0.762], ["O", 0.4065, 0.2933, 0.8582], ["Sc", 0.164, 0.4653, 0.0577], ["O", 0.0565, 0.3814, 0.1622], ["Pr", 0.304, 0.1771, 0.7156], ["O", 0.6028, 0.1565, 0.4701], ["Pr", 0.5904, 0.5011, 0.2698], ["Pr", 0.0296, 0.2427, 0.9517], ["Sc", 0.7971, 0.8873, 0.55], ["Sc", 0.0131, 0.0637, 0.51], ["O", 0.5051, 0.8017, 0.1025], ["Pr", 0.8214, 0.4286, 0.7767], ["O", 0.232, 0.7258, 0.9559], ["O", 0.3802, 0.0842, 0.546], ["Sc", 0.3606, 0.4542, 0.8769], ["Sc", 0.5608, 0.0346, 0.5994], ["Pr", 0.207, 0.9605, 0.9767], ["Sc", 0.8295, 0.7497, 0.2817], ["O", 0.8248, 0.9175, 0.2095], ["O", 0.4409, 0.6321, 0.3251], ["O", 0.9311, 0.0787, 0.8815], ["O", 0.323, 0.5406, 0.7233], ["O", 0.0092, 0.4656, 0.6767], ["O", 0.7762, 0.7338, 0.6327], ["O", 0.2291, 0.3933, 0.3562], ["O", 0.0375, 0.5806, 0.9871], ["O", 0.1786, 0.4085, 0.8902], ["O", 0.8439, 0.036, 0.4469], ["O", 0.9167, 0.7955, 0.4317], ["Sc", 0.8543, 0.102, 0.7278], ["Pr", 0.1321, 0.5969, 0.7946], ["O", 0.335, 0.1409, 0.2566], ["O", 0.1944, 0.0076, 0.782], ["Sc", 0.325, 0.9144, 0.569], ["O", 0.1932, 0.1684, 0.043], ["O", 0.462, 0.9091, 0.6861], ["O", 0.6119, 0.7742, 0.8611], ["O", 0.3718, 0.8498, 0.4153], ["Sc", 0.5834, 0.2711, 0.814], ["Sc", 0.0927, 0.7218, 0.0787], ["O", 0.9413, 0.9586, 0.6472], ["O", 0.4609, 0.5955, 0.9291], ["O", 0.1493, 0.946, 0.5361], ["O", 0.6306, 0.9098, 0.4713], ["O", 0.2389, 0.3144, 0.5867], ["O", 0.6854, 0.681, 0.3609], ["O", 0.981, 0.4461, 0.4348], ["O", 0.339, 0.4383, 0.06], ["O", 0.1854, 0.5948, 0.1779], ["O", 0.603, 0.4404, 0.7549], ["Pr", 0.3216, 0.5355, 0.5016], ["Pr", 0.3939, 0.9457, 0.225], ["O", 0.9735, 0.6708, 0.2235], ["O", 0.7389, 0.7071, 0.1157], ["O", 0.0691, 0.0134, 0.3294], ["O", 0.0032, 0.7318, 0.7225], ["Pr", 0.8148, 0.7873, 0.817], ["O", 0.1437, 0.6246, 0.4413], ["Pr", 0.8198, 0.314, 0.4238], ["Pr", 0.1269, 0.8147, 0.3616], ["Sc", 0.6024, 0.506, 0.5954], ["Pr", 0.9249, 0.6163, 0.5455], ["O", 0.5329, 0.3013, 0.2269], ["O", 0.3961, 0.018, 0.009], ["O", 0.7808, 0.4184, 0.2611], ["O", 0.2483, 0.7805, 0.671], ["Pr", 0.4259, 0.2454, 0.4087], ["O", 0.5075, 0.4251, 0.4738], ["O", 0.733, 0.9462, 0.9803], ["Sc", 0.676, 0.0477, 0.3612], ["Sc", 0.9108, 0.0555, 0.2764], ["O", 0.5012, 0.6526, 0.572]]}, "structure_after_r2scan": {"lattice_angstrom": [[11.505, -0.227, 0.177], [-0.227, 11.244, 0.031], [0.177, 0.031, 11.516]], "sites_fractional": [["Sc", 0.0749, 0.3385, 0.5651], ["Sc", 0.6208, 0.5733, 0.9111], ["O", 0.9866, 0.2024, 0.3925], ["Pr", 0.5558, 0.9756, 0.8939], ["Pr", 0.7212, 0.273, 0.111], ["O", 0.5952, 0.1851, 0.9787], ["Sc", 0.0921, 0.8885, 0.6953], ["Pr", 0.3712, 0.6647, 0.0912], ["O", 0.7613, 0.1618, 0.2748], ["O", 0.6446, 0.4713, 0.0533], ["Sc", 0.5223, 0.7736, 0.4053], ["O", 0.2214, 0.8478, 0.1685], ["Sc", 0.8925, 0.9765, 0.0307], ["Pr", 0.1483, 0.2033, 0.2528], ["O", 0.0146, 0.8633, 0.002], ["O", 0.712, 0.9778, 0.7054], ["O", 0.8706, 0.3583, 0.9749], ["Sc", 0.1177, 0.4941, 0.3202], ["O", 0.7549, 0.2399, 0.763], ["O", 0.581, 0.9165, 0.2733], ["Pr", 0.8596, 0.5417, 0.0823], ["Pr", 0.4072, 0.2413, 0.0714], ["Sc", 0.6581, 0.8397, 0.1286], ["O", 0.9812, 0.1949, 0.6268], ["O", 0.9492, 0.1247, 0.1155], ["O", 0.8012, 0.6014, 0.8924], ["O", 0.7791, 0.4688, 0.5627], ["O", 0.5195, 0.1398, 0.7451], ["Pr", 0.4262, 0.7206, 0.753], ["O", 0.4098, 0.296, 0.8618], ["Sc", 0.1581, 0.4678, 0.0636], ["O", 0.0643, 0.3779, 0.1776], ["Pr", 0.3156, 0.1753, 0.7178], ["O", 0.6101, 0.1585, 0.4739], ["Pr", 0.5967, 0.5145, 0.2577], ["Pr", 0.0283, 0.2378, 0.9541], ["Sc", 0.7875, 0.8745, 0.5544], ["Sc", 0.0035, 0.0547, 0.5015], ["O", 0.5013, 0.8361, 0.0614], ["Pr", 0.83, 0.4295, 0.7717], ["O", 0.2355, 0.7409, 0.9495], ["O", 0.388, 0.0876, 0.5481], ["Sc", 0.3413, 0.4486, 0.8738], ["Sc", 0.5611, 0.0382, 0.6119], ["Pr", 0.2077, 0.9662, 0.9724], ["Sc", 0.8339, 0.7517, 0.2929], ["O", 0.8224, 0.9135, 0.2075], ["O", 0.4664, 0.6722, 0.2719], ["O", 0.9244, 0.0715, 0.8804], ["O", 0.3098, 0.5428, 0.723], ["O", 0.0216, 0.4652, 0.6792], ["O", 0.7625, 0.7079, 0.6276], ["O", 0.2361, 0.3811, 0.3651], ["O", 0.0439, 0.5866, 0.9942], ["O", 0.1657, 0.4059, 0.8947], ["O", 0.834, 0.0164, 0.4432], ["O", 0.9221, 0.7902, 0.4401], ["Sc", 0.8518, 0.0994, 0.7298], ["Pr", 0.129, 0.6104, 0.8027], ["O", 0.3433, 0.1433, 0.259], ["O", 0.1824, 0.0239, 0.7824], ["Sc", 0.3196, 0.9174, 0.5699], ["O", 0.1911, 0.1689, 0.0507], ["O", 0.446, 0.9211, 0.7037], ["O", 0.6102, 0.7501, 0.8417], ["O", 0.354, 0.8539, 0.4108], ["Sc", 0.59, 0.2743, 0.8256], ["Sc", 0.0962, 0.7293, 0.0864], ["O", 0.931, 0.9518, 0.6453], ["O", 0.4455, 0.5901, 0.9158], ["O", 0.147, 0.9502, 0.5363], ["O", 0.6227, 0.9059, 0.4964], ["O", 0.2466, 0.3212, 0.5969], ["O", 0.6832, 0.668, 0.399], ["O", 0.9919, 0.4373, 0.4399], ["O", 0.3307, 0.4402, 0.0587], ["O", 0.1899, 0.6004, 0.1811], ["O", 0.6234, 0.4536, 0.784], ["Pr", 0.3267, 0.523, 0.5201], ["Pr", 0.3938, 0.9506, 0.2116], ["O", 0.9745, 0.6866, 0.2208], ["O", 0.7262, 0.685, 0.1616], ["O", 0.0645, 0.0062, 0.3252], ["O", 0.995, 0.7307, 0.7229], ["Pr", 0.8064, 0.7912, 0.8135], ["O", 0.1544, 0.6203, 0.4472], ["Pr", 0.8176, 0.3187, 0.4162], ["Pr", 0.1366, 0.814, 0.3618], ["Sc", 0.6451, 0.5795, 0.549], ["Pr", 0.9442, 0.613, 0.5487], ["O", 0.5382, 0.3042, 0.225], ["O", 0.3923, 0.0342, 0.0119], ["O", 0.784, 0.4271, 0.2529], ["O", 0.2359, 0.7876, 0.6798], ["Pr", 0.441, 0.253, 0.4063], ["O", 0.5173, 0.4493, 0.4558], ["O", 0.7334, 0.9189, 0.9829], ["Sc", 0.6737, 0.0354, 0.3715], ["Sc", 0.908, 0.0625, 0.276], ["O", 0.4859, 0.6718, 0.5584]]}, "run_times": ["r²SCAN and HSE06 on the channel's crystal in our DFT code (4 atoms): 11 s on 16 vCPUs (Intel Xeon).", "melt, quench and vibrations of the glass with PET-MAD, 6 runs (100 atoms): 1,137 to 1,873 s each on 4 vCPUs (AMD EPYC).", "r²SCAN relaxation of the glass in our DFT code, 6 runs (100 atoms): 217 to 840 s each on 16 vCPUs (Intel Xeon).", "levels of the glass in our DFT code, once with HSE06 and twice with dielectric-dependent PBE0, 6 runs (100 atoms): 319 to 1,586 s each on 16 vCPUs (Intel Xeon).", "melt and quench of the insulator on the channel with PET-MAD, 10 runs (282 atoms): 1,145 to 1,337 s each on 16 vCPUs (AMD EPYC).", "r²SCAN relaxation of the stack in our DFT code, 10 runs (372 atoms): 489 to 1,233 s each on 16 vCPUs (Intel Xeon)."]}